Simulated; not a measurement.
{"formula": "Sr3Rh4Ge4", "space_group": "I-43m", "property": "relaxed structure and formation energy", "method": {"name": "r²SCAN", "program": "dft", "known_error": "On alloys and other crystals with few anions or none in our tests, it missed measured formation enthalpies by 0.05 eV per atom and volumes by 1.5% on average. Its competing phases and elements may have used any of our builds. Put on one zero, their energies agreed within 0.13 meV per atom in nine of ten, but about one magnetic run in fifty ended in another state."}, "notes": ["A learned potential took the relaxation's first steps, and DFT finished it. No distortion of lower symmetry was looked for, except any that an order of spins or orbitals brings, so the crystal may be unstable against one.", "The hull is built from a list of measured and predicted phases of these elements, in the same method. Most of those were relaxed by a learned potential and then loosely by DFT, which in a few left the potential's cell as it was.", "In our tests the cohesive energies of 22 transition metals missed by 0.4 eV per atom on average, and a compound carries its elements' errors in proportion.", "The states at the Fermi level are averaged over about 0.1 eV.", "The formation energy is relative to fcc Sr (ferromagnetic in r²SCAN, unlike the real metal; the moments lower that metal by about 8 meV per Sr atom), fcc Rh and diamond Ge.", "Our list of phases has no other structure of this formula, so none was compared."], "values": {"formation_energy_eV_per_atom": -0.789, "energy_above_hull_meV_per_atom": 11, "cohesive_energy_eV_per_atom": 4.67, "band_gap_eV": 0.0, "states_at_fermi_level_per_eV_per_atom": 0.42, "unenhanced_sommerfeld_coefficient_mJ_per_K2_per_mol_of_atoms": 0.99, "density_g_per_cm3": 7.0, "volume_Å3_per_atom": 20.8, "magnetic_order": "none", "dimensions_of_bonding": 3, "is_polar": false, "nearest_neighbours_Å": {"Rh–Ge": 2.41, "Sr–Ge": 3.16}, "neighbours": {"Sr": "8 Ge (4 at 3.16 and 4 at 3.71 Å), 4 Rh at 3.18 Å and 4 Sr at 3.85 Å", "Rh": "4 Ge (1 at 2.41 and 3 at 2.52 Å), 3 Rh at 2.91 Å and 3 Sr at 3.18 Å", "Ge": "4 Rh (1 at 2.41 and 3 at 2.52 Å) and 6 Sr (3 at 3.16 and 3 at 3.71 Å)"}, "lowest_mixture_of_other_formulas": [{"formula": "SrRhGe", "space_group": "P4/nmm", "share_of_atoms": 0.545, "formation_energy_eV_per_atom": -0.758, "structure_is_from": "OQMD"}, {"formula": "SrRh2Ge2", "space_group": "I4/mmm", "share_of_atoms": 0.455, "formation_energy_eV_per_atom": -0.85, "structure_is_from": "the Materials Project"}], "energy_above_that_mixture_meV_per_atom": 11}, "structure": {"cell": {"a": 7.706}, "sites": [["Sr", "6b", 0, 0.5, 0.5], ["Rh", "8c", 0.1337, 0.1337, 0.1337], ["Ge", "8c", 0.3146, 0.3146, 0.3146]], "relaxed_in": "r²SCAN", "before_relaxation": {"source": "a calculated one, made by putting other elements into a structure from the Materials Project or the Crystallography Open Database and relaxing it with the learned potential PET-OMat", "space_group": "I-43m", "cell": {"a": 7.767}, "sites": [["Sr", "6b", 0, 0.5, 0.5], ["Rh", "8c", 0.1336, 0.1336, 0.1336], ["Ge", "8c", 0.3142, 0.3142, 0.3142]]}}, "notes_on_the_results": {"notes": ["The relaxed crystal is itself among the listed phases, one from Alexandria.", "No lower state came from starting with parallel spins."]}, "run_times": {"relaxation_and_ground_state": ["The learned potential PET-MAD, first guess at the structure, which DFT may not use (11 atoms): 15 s on 4 vCPUs (AMD EPYC).", "r²SCAN single point, 5 runs (11 atoms): from 10 s (6×6×6 k-mesh, light settings) to 20 s (4×4×4 k-mesh, spin-polarised) on 4 vCPUs (AMD EPYC), summing to 79 s.", "r²SCAN relaxation (11 atoms, 6×6×6 k-mesh, 4 steps): 19 s on 4 vCPUs (AMD EPYC).", "r²SCAN single point with band energies (11 atoms, 6×6×6 k-mesh, bands at 50 k-points): 27 s on 4 vCPUs (AMD EPYC).", "Together these used 9.3 vCPU-minutes."]}}